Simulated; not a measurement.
{"formula": "Ba3Si4P6", "space_group": "P2_1/m", "property": "lattice thermal conductivity", "of": {"temperature_K": 300}, "method": {"name": "the phonons' Boltzmann equation with three-phonon, four-phonon and isotope scattering, and wave-like tunnelling between branches, on forces from r²SCAN", "program": "The DFT code, phono3py 4.13 and FourPhonon 1.3, with our own scripts for the force constants", "known_error": "In our test of r²SCAN near 300 K on 44 crystals that are bonded in three dimensions, it lay typically 13% above single crystals' measured values and 50% above polycrystals', and one in ten was off by a factor of 2."}, "notes": ["The conductivity is a mean over directions, for the perfect lattice as it is at 0 K, whether or not that survives to this temperature.", "The force constants were fitted to the forces in 70 randomly displaced supercells, with Born charges found by perturbation theory with r²SCAN.", "The strongest bonds set the cubic forces' share, which says little of a loosely held atom.", "The carriers' medians are weighted by the heat that each mode carries, and that of the free path needn't be the product of the other two. These medians follow whichever modes still carry the heat, so more scattering can raise them.", "Branches are counted from the lowest at each wavevector.", "The phonons' mesh has 245 wavevectors, and a listed mode's share of the heat is that of all its equivalent wavevectors together. The modes nearest Γ also stand for the longer waves that the mesh misses, so their shares, and those of the lowest frequencies, depend on the mesh. The four-phonon rates are sampled at random, so the lifetime and share of a mode that is scattered mostly that way can be far off.", "Tunnelling between branches is in the conductivity, and is left out of the shares of the heat and of the medians.", "The grains' walls are taken to scatter every phonon.", "An element's sites are numbered in the order in which the structure lists them.", "Wavevectors q are in the reciprocal axes of the conventional cell."], "caution": "Some of these results are doubtful; see the notes after them.", "values": {"conductivity_W_per_m_K": 1.2, "conductivity_by_axis_W_per_m_K": null, "isotopically_pure_conductivity_W_per_m_K": 1.2, "conductivity_in_100_nm_grains_W_per_m_K": 0.9, "frequency_below_which_heat_is_carried_in_100_nm_grains_cm-1": {"50%": 71, "90%": 402}, "percent_of_heat_by_the_lowest_three_branches_in_100_nm_grains": 23, "lattice_thermal_diffusivity_mm2_per_s": 0.79, "isochoric_heat_capacity_MJ_per_m3_K": 1.48, "heat_carriers": {"median_free_path_nm": 9.8, "median_speed_km_per_s": 2.3, "median_lifetime_ps": 4.8, "percent_of_heat_capacity_that_carries_half_the_heat": 0.6}, "frequency_below_which_heat_is_carried_cm-1": {"50%": 44, "90%": 337}, "percent_of_heat_by_frequency_cm-1": {"0 to 50": 52, "50 to 100": 17, "100 to 150": 7, "150 to 200": 6, "200 to 250": 4, "250 to 300": 3, "300 to 350": 2, "350 to 400": 1, "400 to 450": 4, "over 450": 4}, "percent_of_heat_by_branch": {"1": 9, "2": 22, "3": 2, "4": 13, "5": 6, "6": 2, "7 to 78": 46}, "modes_that_carry_the_most_heat": [{"branch": 4, "at": "q = (0, 0, 1/5)", "equivalent_wavevectors": 2, "frequency_cm-1": 32, "speed_km_per_s": 5.3, "lifetime_ps": 36, "percent_of_heat": 9.1}, {"branch": 2, "at": "q = (1/7, 0, 1/5)", "equivalent_wavevectors": 2, "frequency_cm-1": 28, "speed_km_per_s": 2.8, "lifetime_ps": 78, "percent_of_heat": 4.6}, {"branch": 1, "at": "q = (0, 1/7, 0)", "equivalent_wavevectors": 2, "frequency_cm-1": 16, "speed_km_per_s": 2.6, "lifetime_ps": 52, "percent_of_heat": 3.6}, {"branch": 5, "at": "q = (1/7, 1/7, 0)", "equivalent_wavevectors": 4, "frequency_cm-1": 43, "speed_km_per_s": 4.4, "lifetime_ps": 10, "percent_of_heat": 3.5}, {"branch": 2, "at": "q = (1/7, 0, −1/5)", "equivalent_wavevectors": 2, "frequency_cm-1": 24, "speed_km_per_s": 2.9, "lifetime_ps": 41, "percent_of_heat": 3.2}, {"branch": 2, "at": "q = (0, 1/7, 0)", "equivalent_wavevectors": 2, "frequency_cm-1": 17, "speed_km_per_s": 2.6, "lifetime_ps": 44, "percent_of_heat": 3.1}, {"branch": 2, "at": "q = (1/7, 0, 0)", "equivalent_wavevectors": 2, "frequency_cm-1": 23, "speed_km_per_s": 3.5, "lifetime_ps": 24, "percent_of_heat": 3.0}, {"branch": 2, "at": "q = (0, 0, 1/5)", "equivalent_wavevectors": 2, "frequency_cm-1": 21, "speed_km_per_s": 3.4, "lifetime_ps": 29, "percent_of_heat": 3.0}], "heat_capacity_weighted_anharmonic_linewidth_percent_of_frequency": 3.7, "cubic_forces_at_classical_thermal_displacements_percent_of_harmonic": 17, "four_phonon_percent_of_heat_carrying_phonons_scattering": 17, "tunnelling_percent_of_conductivity": 14}, "structure": {"cell": {"a": 7.548, "b": 7.334, "c": 11.597, "beta": 99.36}, "sites": [["Ba", "2e", 0.0016, 0.25, 0.0062], ["Ba", "2e", 0.4124, 0.25, 0.6481], ["Ba", "2e", 0.9083, 0.25, 0.6371], ["Si", "2e", 0.3228, 0.25, 0.2974], ["Si", "2e", 0.8261, 0.25, 0.2974], ["Si", "4f", 0.4773, 0.5785, 0.9097], ["P", "2e", 0.1036, 0.25, 0.413], ["P", "2e", 0.6031, 0.25, 0.4133], ["P", "4f", 0.2024, 0.5022, 0.8178], ["P", "4f", 0.2936, 0.0023, 0.1822]], "relaxed_in": "r²SCAN", "starting_structure": "a measured one from the Crystallography Open Database"}, "ground_state": {"method": "r²SCAN", "program": "dft", "energy_above_hull_meV_per_atom": 0, "magnetic_order": "none"}, "notes_on_the_results": {"notes": ["The values by direction aren't settled, since the mesh of phonons is too coarse for them.", "The conductivity would be 34% higher without four-phonon scattering, and unchanged in the relaxation-time approximation.", "Our own correction for the longest sound waves, which phono3py's mesh samples poorly, gives 14% of the conductivity.", "Tunnelling isn't calculated again for the mean values without four-phonon scattering, with one isotope of each element and in grains, but is held at 0.17 W/(m K).", "By the fitted force constants, the lowest optical mode at Γ is 23 cm⁻¹, moving the atoms mostly along b, with 56% of its kinetic energy on P (28% on P1 and 17% on P2) and 35% on Ba (33% on Ba3); and the lowest mode of the waves that double the cell, at q = (0, 0, 1/2), is 27 cm⁻¹, moving the atoms mostly along b, with 71% of its kinetic energy on Ba (28% on Ba2 and 28% on Ba1), 16% on P and 12% on Si. Under 40 cm⁻¹ the fit can be off by tens of cm⁻¹, and can hide a weak instability.", "A separate calculation of its harmonic spectrum, by frozen waves, found no imaginary mode at its own wavevectors.", "The remaining notes are on the crystal's structure and ground state.", "At its size, the gap in r²SCAN is typically 20 to 40% too narrow, by our tests, and can be under half the real one."]}, "run_times": {"this_property": ["Drawing of randomly displaced supercells: 2 s on 4 vCPUs (AMD EPYC).", "r²SCAN single point, 74 runs: from 14 s (78 atoms, 4 k-points) to 59 s (130 atoms, 2×2×2 k-mesh) on 16 vCPUs (AMD EPYC), summing to 32 min.", "r²SCAN DFPT permittivity and Born charges with their ground state (26 atoms, 60 k-points, further k-points of its own for the field's response): 4.0 min on 16 vCPUs (AMD EPYC).", "phono3py and FourPhonon, phonon Boltzmann transport with three-phonon scattering and randomly sampled four-phonon processes, after a fit of force constants to given forces (26 atoms, 245 three-phonon q-points): 7.6 min on 16 vCPUs (Intel Xeon).", "Together these used 12 vCPU-hours."]}}